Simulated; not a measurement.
{"formula": "Ag2MgGeS4", "space_group": "I-4", "property": "Bader charges", "method": {"name": "r²SCAN, with Bader's analysis of the density", "program": "our DFT code", "known_error": "In our tests on over 100 crystals, our DFT code's and VASP's mean charges of an element differed by 0.01 e in the median, and by about 0.3 e at most, in perchlorates, where our DFT code's match a calculation with all the electrons."}, "notes": ["A Bader charge is not an oxidation state: in a salt it's usually smaller, and in an alloy it also counts how the atoms share the space.", "Our own script averages the atoms' charges, and gives any maximum of the density on a bond between two like atoms of a non-metal or metalloid to those atoms.", "The remaining notes are on the crystal's structure and ground state.", "r²SCAN puts Cu's and Ag's filled d levels too high, so such a compound's gap is typically 0.6 to 1.1 eV too narrow, and can close."], "values": {"mean_charges_e": {"Ag": 0.44, "Mg": 1.68, "Ge": 1.45, "S": -1.0}, "mean_basin_volumes_Å3": {"Ag": 22.3, "Mg": 6.4, "Ge": 13.0, "S": 28.7}}, "structure": {"cell": {"a": 5.756, "c": 10.804}, "sites": [["Ag", "2a", 0, 0, 0], ["Ag", "2c", 0, 0.5, 0.25], ["Mg", "2b", 0, 0, 0.5], ["Ge", "2d", 0, 0.5, 0.75], ["S", "8g", 0.217, 0.269, 0.6314]], "relaxed_in": "r²SCAN", "starting_structure": "a calculated one, made by putting other elements into a structure from the Materials Project or the Crystallography Open Database and relaxing it with the learned potential PET-OMat"}, "ground_state": {"method": "r²SCAN", "program": "our DFT code", "energy_above_hull_meV_per_atom": 3, "magnetic_order": "none"}, "run_times": {"this_property": ["Our DFT code, r²SCAN single point with Bader charges (8 atoms, 245 k-points): 9 s on 4 vCPUs (AMD EPYC)."]}}